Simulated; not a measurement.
{"formula": "LaAl3Ge", "space_group": "I4mm", "property": "relaxed structure and formation energy", "method": {"name": "r²SCAN", "program": "dft", "known_error": "On alloys and other crystals with few anions or none in our tests, it missed measured formation enthalpies by 0.05 eV per atom and volumes by 1.5% on average. Its competing phases and elements may have used any of our builds. Put on one zero, their energies agreed within 0.13 meV per atom in nine of ten, but about one magnetic run in fifty ended in another state."}, "notes": ["A learned potential took the relaxation's first steps, and DFT finished it. No distortion of lower symmetry was looked for, except any that an order of spins or orbitals brings, so the crystal may be unstable against one.", "The hull is built from a list of measured and predicted phases of these elements, in the same method. Most of those were relaxed by a learned potential and then loosely by DFT, which in a few left the potential's cell as it was.", "The states at the Fermi level are averaged over about 0.1 eV.", "A label such as Al1 counts that element's sites, in the structure's order.", "The formation energy is relative to double hcp La, fcc Al and diamond Ge.", "Our list of phases has no other structure of this formula, so none was compared."], "structure": {"cell": {"a": 4.29, "c": 11.261}, "sites": [["La", "2a", 0, 0, 0], ["Al", "2a", 0, 0, 0.3808], ["Al", "4b", 0, 0.5, 0.2499], ["Ge", "2a", 0, 0, 0.611]], "relaxed_in": "r²SCAN", "before_relaxation": {"source": "a calculated one from the Alexandria database", "space_group": "I4mm", "cell": {"a": 4.283, "c": 11.396}, "sites": [["La", "2a", 0, 0, 0], ["Al", "2a", 0, 0, 0.3821], ["Al", "4b", 0, 0.5, 0.2502], ["Ge", "2a", 0, 0, 0.6081]]}}, "values": {"formation_energy_eV_per_atom": -0.426, "energy_above_hull_meV_per_atom": 56, "cohesive_energy_eV_per_atom": 4.14, "band_gap_eV": 0.0, "states_at_fermi_level_per_eV_per_atom": 0.32, "unenhanced_sommerfeld_coefficient_mJ_per_K2_per_mol_of_atoms": 0.76, "density_g_per_cm3": 4.69, "volume_Å3_per_atom": 20.73, "magnetic_order": "none", "dimensions_of_bonding": 3, "is_polar": true, "nearest_neighbours_Å": {"Al–Ge": 2.59, "Al–Al": 2.6, "La–Ge": 3.28}, "neighbours": {"La": "4 Ge at 3.28 Å and 12 Al (4 at 3.32 and 8 at 3.54 Å)", "Al1": "1 Ge at 2.59 Å, 4 Al at 2.60 Å and 4 La at 3.32 Å", "Al2": "6 Al (2 at 2.60 and 4 at 3.03 Å), 2 Ge at 2.66 Å and 4 La at 3.54 Å [distorted cuboctahedron]", "Ge": "5 Al (1 at 2.59 and 4 at 2.66 Å) and 4 La at 3.28 Å"}, "lowest_mixture_of_other_formulas": [{"formula": "LaAlGe", "space_group": "I4_1md", "share_of_atoms": 0.6, "formation_energy_eV_per_atom": -0.803, "structure_is_from": "the Materials Project"}, {"formula": "Al", "share_of_atoms": 0.4}], "energy_above_that_mixture_meV_per_atom": 56}, "notes_on_the_results": {"notes": ["The relaxed crystal is itself among the listed phases, one from Alexandria.", "No lower state came from starting with parallel or opposed spins."]}, "run_times": {"relaxation_and_ground_state": ["The learned potential PET-MAD, first guess at the structure, which DFT may not use (5 atoms): 15 s on 4 vCPUs (AMD EPYC).", "r²SCAN single point, 7 runs: from 5 s (5 atoms, 288 k-points, light settings) to 16 s (10 atoms, 144 k-points, spin-polarised, light settings) on 4 vCPUs (AMD EPYC), summing to 70 s.", "r²SCAN single point (10 atoms, 144 k-points, spin-polarised, light settings): 8 s on 16 vCPUs (AMD EPYC).", "r²SCAN relaxation (5 atoms, 400 k-points, 6 steps): 12 s on 4 vCPUs (AMD EPYC).", "r²SCAN single point with band energies (5 atoms, 512 k-points, bands at 184 k-points): 15 s on 4 vCPUs (Intel Xeon).", "Together these used 9.6 vCPU-minutes."]}}